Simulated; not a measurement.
{"formula": "HfSi2", "space_group": "Fddd", "property": "optical response and colour of a metal", "method": {"name": "r²SCAN", "program": "dft", "known_error": "In our tests on 21 metals, its reflectance near 633 nm missed the measured one by 4 percentage points in the median, but by 19 to 28 in copper, TiN and AuAl₂, and in an earlier test by 38 in VN."}, "notes": ["The spectrum is that of independent particles, without local fields or spin–orbit coupling. The free electrons' damping isn't calculated, but taken as 0.1 eV. The transitions between bands are smeared by 0.1 eV, and their lifetimes, which would smooth peaks and dips, are left out.", "A reflectance is a flat surface's at normal incidence, and the colour is that of its mirror reflection in daylight. They and ε are means over polarisations. The film is free-standing and has that mean ε, and the sunlight is AM1.5G. The sphere is far smaller than the wavelength, and a value for a range is a mean over photon energy.", "The lowest plasmon is taken as the first energy at which ε₁ rises through zero with an ε₂ under 2, or under 5 if that zero is sharp. The strongest peak of energy loss can lie far higher. Over 8 eV ε₁ often grazes zero, so the plasmon can be many eV wide, and another zero could have counted. Its energy hasn't been tested against measurement."], "caution": "The crystal's structure or ground state is in some doubt; see the notes after the results.", "values": {"unscreened_plasma_energy_of_free_electrons_eV": 5.9, "least_unscreened_plasma_energy_over_polarisations_eV": 5.56, "polarisation_of_plasmon_and_onset": "along a", "lowest_plasmon_eV": 19.41, "interband_onset_eV": null, "reflectance_percent": {"450 nm": 51, "550 nm": 53, "633 nm": 51, "650 nm": 51}, "permittivity_at_633_nm": {"ε1": 6.8, "ε2": 22}, "interband_ε2": {"0.5 eV": 22, "0.75 eV": 17, "1 eV": 22, "1.25 eV": 23, "1.5 eV": 21, "2 eV": 22, "3 eV": 19, "5 eV": 15}, "colour_CIELAB": {"L*": 78, "a*": -1, "b*": 1, "C*": 2}, "sunlight_absorbed_by_an_opaque_piece_percent": 43, "daylight_through_a_10_nm_film_percent": 19, "width_of_hyperbolic_range_eV": 0.0, "absorption_of_a_small_sphere_in_water_um2_per_um3": {"400 to 700 nm": 11, "700 to 1350 nm": 5.8}, "mean_interband_ε2_from_800_to_2500_nm": 21}, "measured": ["Measured on HfSi2 (Cmcm): plasma energy 1.5 eV (Drude parameters from optical data collated by Nava et al.)."], "structure": {"origin_choice": 2, "cell": {"a": 5.033, "b": 8.605, "c": 8.859}, "sites": [["Hf", "8a", 0.125, 0.125, 0.125], ["Si", "16f", 0.125, 0.4702, 0.125]], "relaxed_in": "r²SCAN", "starting_structure": "a calculated one from the Alexandria database"}, "ground_state": {"method": "r²SCAN", "program": "dft", "energy_above_hull_meV_per_atom": 88, "magnetic_order": "none"}, "notes_on_the_results": {"notes": ["The free electrons' plasma energy is 5.90 eV (6.2 along a, 5.9 along b and 5.6 along c). The plasmon is given for light polarised along a, where the crystal conducts best. That polarisation's ε₁ first rises through zero at 1.30 eV, but with an ε₂ of 20 that is too damped to count as a plasmon. The lowest zero that is sharp, or has little loss, is the plasmon at 19.41 eV.", "Up to 8 eV, the mean ε₂ of the transitions between bands has a local peak of 25 at 1.2 eV. For light polarised along a, the ε₂ of the transitions between bands is already over 1 at 0.3 eV, the lowest energy that is looked at, so no onset is given. A clear window, in which it stays under 1 just above the plasmon, is looked for only where the plasmon lies under 5 eV.", "At 633 nm, depending on the polarisation, it reflects 52% along a, 53% along b and 49% along c, a contrast of 4 points.", "The absorption of a small sphere of it in water has no strong, clear peak between 0.5 and 5 eV, but rises to 34 μm² per μm³ by 5 eV. The sphere's plasmon needs ε₁ near −3.5 and a small ε₂.", "From 2.32 eV to 3.58 eV, ε₁ is negative for one polarisation and positive for another, and that is the widest of several such stretches. But to count as hyperbolic it has to be larger in size than ε₂ in both, and no such range is 0.05 eV wide. Within that stretch it comes nearest at 2.84 eV, where ε is 5.2 + 19i along a, −3.6 + 18i along b and 9.8 + 20i along c.", "The remaining notes are on the crystal's structure and ground state.", "Another structure of this formula, a measured one (COD 1538646) in space group Cmcm, lies 78 meV per atom below the crystal."]}, "run_times": {"this_property": ["r²SCAN single point with independent-particle optics (6 atoms, 9×9×9 k-mesh, 40 empty bands): 5.0 min on 4 vCPUs (AMD EPYC)."]}}